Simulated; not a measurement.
{"formula": "RbTlSr2I6", "space_group": "R3", "property": "orbital make-up of the electronic states", "method": {"name": "r²SCAN+rVV10, with Löwdin's projections of the states", "program": "our DFT code", "known_error": "In our tests on 61 crystals, our DFT code and VASP agreed within 0.05 eV on a centre and 1 point on a share nine times in ten, but another choice of orbitals often changes a share by 10 to 60% of itself, and typically moves a centre by 0.1 eV, or by 0.3 for an early metal's d and 0.7 for a metal's p."}, "notes": ["Our DFT code projects the states on free atoms' orbitals, made orthogonal by Löwdin's method, and our own script averages over energy, so counts and shares are approximate.", "A shell's centre is the mean energy of the middle 80% of its filled states, over all its element's atoms, and its marks are the means around their 10% and 90% points. Its count includes its share of the bonds, so a formally empty shell has one too.", "Energies are from the valence-band top, and states are counted down to −17 eV. A shell may have gaps between its marks, so its centre is a mean and needn't be a level. Weight in a distant band can pull a mark far out, and the centre too.", "The shares of the highest filled and the lowest empty state are means over any states that are degenerate with them. Those within 0.3 eV can differ, since a flatter band nearby can outweigh that state.", "The rest of the states lies in shells that aren't named, such as most elements' outer s, or in no orbital, as between the atoms. Most metals' empty p shells aren't projected on, so their neighbours' counts and shares take in part of that weight.", "The empty d shell of Sr is projected on for the shares, and not for the counts.", "The d shell of Sr is wide enough to take in part of the neighbours' states, so its weight in the filled states can be too high.", "These states are calculated without spin–orbit coupling, which would split I 5p, Rb 4p and Tl 6p.", "The remaining notes are on the crystal's structure and ground state.", "Without spin–orbit coupling, the gap in r²SCAN+rVV10 of a halide of Tl or Pb is typically about 10% too narrow.", "With spin–orbit coupling a gap in r²SCAN+rVV10 is usually too narrow, so it needn't be nearer the real one than the gap without."], "values": {"filled_shells": {"Rb 4p": {"electrons_per_atom": 6.0, "centre_eV": -9.83, "lower_mark_eV": -9.9, "upper_mark_eV": -9.8}, "Tl 6s": {"electrons_per_atom": 2.0, "centre_eV": -3.62, "lower_mark_eV": -4.2, "upper_mark_eV": -0.1}, "Tl 6p": {"electrons_per_atom": 0.9, "centre_eV": null, "lower_mark_eV": null, "upper_mark_eV": -0.8}, "I 5p": {"electrons_per_atom": 5.7, "centre_eV": -1.1, "lower_mark_eV": -2.0, "upper_mark_eV": -0.4}}, "shares_within_0.3_eV_of_the_valence_band_top_percent": {"I 5p": 79, "Tl 6s": 17, "Sr 4d": 3, "the rest": 1}, "shares_within_0.3_eV_of_the_conduction_band_bottom_percent": {"Tl 6p": 63, "Sr 4d": 12, "I 5p": 7, "the rest": 17}, "shares_of_the_highest_filled_state_percent": {"I 5p": 83, "Tl 6s": 14, "Sr 4d": 1, "the rest": 2}, "shares_of_the_lowest_empty_state_percent": {"Tl 6p": 66, "Sr 4d": 8, "I 5p": 7, "the rest": 18}}, "structure": {"cell": {"a": 8.706, "c": 21.78}, "sites": [["Rb", "3a", 0, 0, 0], ["Tl", "3a", 0, 0, 0.4893], ["Sr", "3a", 0, 0, 0.2821], ["Sr", "3a", 0, 0, 0.7856], ["I", "9b", 0.0141, 0.3881, 0.5422], ["I", "9b", 0.0167, 0.6117, 0.0433]], "relaxed_in": "r²SCAN+rVV10", "starting_structure": "a calculated one from the Alexandria database"}, "ground_state": {"method": "r²SCAN+rVV10", "program": "our DFT code", "energy_above_hull_meV_per_atom": 53, "magnetic_order": "none"}, "notes_on_the_results": {"notes": ["Part of Tl 6p lies far down, among the s bands, which pull its lower mark down to −11.3 eV, and can pull its centre too, which comes out at −2.85 eV, so neither is given as a value.", "The highest energy at which Rb 4p holds most of the states is −9.79 eV, and the next band begins 5.55 eV above that."]}, "run_times": {"this_property": ["Our DFT code, r²SCAN+rVV10 single point with density of states, 2 runs (10 atoms, 4×4×4 k-mesh, 8×8×8 k-mesh for the density of states): 62 s to 1.7 min each on 16 vCPUs (Intel Xeon).", "Of these, the runs added for the analysis of the shells (methods run: r²SCAN+rVV10) used 17 vCPU-minutes.", "Of these, the runs added for the analysis of the band edges (methods run: r²SCAN+rVV10) used 27 vCPU-minutes.", "A calculation may also rest on runs that weren't added for it."]}}